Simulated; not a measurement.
{"formula": "Rb3CePu2S6", "space_group": "C2/m", "property": "relaxed structure and formation energy", "method": {"name": "r²SCAN+rVV10", "program": "dft", "known_error": "On compounds of Pa to Cm in our tests, with or without rVV10, it missed over 50 measured formation enthalpies by 0.07 to 0.08 eV per atom and 147 volumes by 2.2% on average."}, "notes": ["A learned potential took the relaxation's first steps, and DFT finished it. No distortion of lower symmetry was looked for, except any that an order of spins or orbitals brings, so the crystal may be unstable against one.", "The values with spin–orbit coupling rest on a further run, with no atom moved and the spins started along c. All the others leave it out. With Pa to Cm we haven't tested the coupling's effect on the formation energy against measurement, and it can differ much between functionals and between programs.", "The hull is built from a list of measured and predicted phases of these elements, in the same method. Most of those were relaxed by a learned potential and then loosely by DFT, which in a few left the potential's cell as it was.", "In our tests the cohesive energies of Th to Cm missed by up to 1 eV per atom.", "The density takes Pu's mass number as 244.", "A label such as Rb1 counts that element's sites, in the structure's order.", "The formation energy is relative to bcc Rb, fcc Ce, distorted δ-Pu (not its usual form, antiferromagnetic in r²SCAN+rVV10, unlike the real metal) and orthorhombic S₈.", "Our list of phases has no other structure of this formula, so none was compared.", "r²SCAN leaves the 4f electron of trivalent Ce at the Fermi level, which can make an insulator a metal. A partly filled 4f shell has several states in r²SCAN, and a calculation can end in one that is up to 0.1 eV per atom above the lowest.", "A partly filled 5f shell has several states in r²SCAN, and a calculation can end in one that is up to 0.1 eV per atom above the lowest, with another gap and another ranking of the magnetic orders.", "The moments on plutonium are the spins alone, without the orbital moment, which opposes the spin and is usually as large or larger. The real moments on plutonium, and their order, may be quite different, or they may vanish. With five 5f electrons plutonium's real moment is about 1 μB at most, and with six it is zero, so a larger spin here doesn't mean a larger real moment.", "Plutonium has no stable isotope, so this crystal is radioactive.", "r²SCAN+rVV10 can choose the wrong magnetic order, or give one to a crystal that really has none.", "The moment on Ce is the spin alone, without the orbital moment, which opposes the spin and is usually larger."], "caution": "Some of these results are doubtful; see the notes after them.", "structure": {"cell": {"a": 7.228, "b": 12.624, "c": 7.953, "beta": 107.79}, "sites": [["Rb", "2a", 0, 0, 0], ["Rb", "4g", 0, 0.3342, 0], ["Ce", "2d", 0, 0.5, 0.5], ["Pu", "4h", 0, 0.1667, 0.5], ["S", "4i", 0.2267, 0, 0.6964], ["S", "8j", 0.2343, 0.3313, 0.6966]], "relaxed_in": "r²SCAN+rVV10", "before_relaxation": {"source": "a calculated one from the Alexandria database", "space_group": "C2/m", "cell": {"a": 7.23, "b": 12.522, "c": 8.025, "beta": 107.47}, "sites": [["Rb", "2a", 0, 0, 0], ["Rb", "4g", 0, 0.3332, 0], ["Ce", "2d", 0, 0.5, 0.5], ["Pu", "4h", 0, 0.1667, 0.5], ["S", "4i", 0.2281, 0, 0.6916], ["S", "8j", 0.2317, 0.3321, 0.6915]]}}, "values": {"formation_energy_eV_per_atom": -2.012, "energy_above_hull_meV_per_atom": 0, "cohesive_energy_eV_per_atom": 4.74, "band_gap_eV": 0.28, "gap_is_direct": true, "least_direct_gap_eV": 0.28, "density_g_per_cm3": 5.18, "volume_Å3_per_atom": 28.79, "magnetic_order": "ferromagnetic", "kind_of_order_is_decided_in_this_method": false, "net_moment_μB_per_formula_unit": 11.0, "formation_energy_with_spin_orbit_eV_per_atom": -2.0, "band_gap_with_spin_orbit_eV": 0.35, "dimensions_of_bonding": 3, "is_polar": false, "nearest_neighbours_Å": {"Pu–S": 2.82, "Ce–S": 2.87, "Rb–S": 3.31}, "neighbours": {"Rb1": "6 S (2 at 3.31 and 4 at 3.35 Å) [RbS₆ octahedron, angles 77 to 103°]", "Rb2": "6 S (2 at 3.32 and 4 at 3.35 Å) [RbS₆ octahedron, angles 77 to 103°]", "Ce": "6 S at 2.87 Å [CeS₆ octahedron, angles 84 to 96°]", "Pu": "6 S (2 at 2.82 and 4 at 2.83 Å) [PuS₆ octahedron, angles 84 to 95°]", "S1": "2 Pu at 2.83 Å, 1 Ce at 2.87 Å and 3 Rb (1 at 3.31 and 2 at 3.35 Å)", "S2": "2 Pu at 2.82 and 2.83 Å, 1 Ce at 2.87 Å and 3 Rb (1 at 3.32 and 2 at 3.35 Å)"}, "lowest_mixture_of_other_formulas": [{"formula": "RbPuS2", "space_group": "R-3m", "share_of_atoms": 0.667, "formation_energy_eV_per_atom": -1.953, "structure_is_by_analogy": true}, {"formula": "RbCeS2", "space_group": "R-3m", "share_of_atoms": 0.333, "formation_energy_eV_per_atom": -2.128, "structure_is_from": "the Materials Project"}], "energy_above_that_mixture_meV_per_atom": -1}, "notes_on_the_results": {"notes": ["Through its 6 S, Ce shares edges with 6 Pu. Through its 6 S, Pu shares edges with 3 Ce and 3 Pu. That count leaves out Rb.", "The magnetic order is undecided, since the states that were compared may fill their orbitals differently.", "The band gap is direct, at the zone-boundary point k = (0, 0, 0.5). Both edges of the gap belong to the majority spin. The valence bands are as high at Γ, to within 0.01 eV. r²SCAN puts the filled 5f levels of plutonium too high and the empty ones too low, so the real gap may be much wider than r²SCAN's. Here k is in the reciprocal axes of the conventional cell.", "Spin–orbit coupling changes the gap by at most a third, and on average narrows the direct gaps by under a third of the least one, so the bands are taken not to be inverted by it."]}, "run_times": {"relaxation_and_ground_state": ["The learned potential PET-OMat, first guess at the structure, which DFT may not use (12 atoms): 18 s on 4 vCPUs (AMD EPYC).", "r²SCAN+rVV10 single point, 7 runs (12 atoms, spin-polarised): from 2.9 min (30 k-points) to 7.5 min (40 k-points, light settings) on 4 vCPUs (Intel Xeon), summing to 31 min.", "r²SCAN+rVV10 single point, 16 runs (spin-polarised): from 32 s (24 atoms, 16 k-points, light settings) to 37 min (24 atoms, 75 k-points) on 16 vCPUs, summing to 2.2 h.", "r²SCAN+rVV10 relaxation, with its SCF unconverged, 3 runs (spin-polarised): from 1.7 min (12 atoms, 5×5×5 k-mesh) to 5.2 min (24 atoms, 75 k-points) on 16 vCPUs, summing to 9.2 min.", "r²SCAN+rVV10 relaxation, 3 runs (spin-polarised): from 3.8 min (24 atoms, 30 k-points, 5 steps) to 11 min (12 atoms, 63 k-points, 6 steps) on 16 vCPUs, summing to 27 min.", "r²SCAN+rVV10 relaxation, 6 runs (spin-polarised): from 10 min (12 atoms, 5×5×5 k-mesh, 4 steps) to 20 min (24 atoms, 75 k-points, 2 steps) on 32 vCPUs (Intel Xeon), summing to 97 min.", "r²SCAN+rVV10 single point, with its SCF unconverged (12 atoms, 5×5×5 k-mesh, spin-polarised): 5.9 min on 16 vCPUs (Intel Xeon).", "r²SCAN+rVV10 single point with band energies, 3 runs (12 atoms, spin-polarised): from 50 s (36 k-points, bands at 16 k-points) to 2.2 min (5×5×5 k-mesh, bands at 10 k-points) on 16 vCPUs, summing to 4.0 min.", "r²SCAN+rVV10+SOC single point with band energies, 2 runs (12 atoms, 36 k-points): 14 min (bands at 16 k-points) and 19 min (with a search for the band edges over many further k-points) on 16 vCPUs (Intel Xeon).", "Together these used 110 vCPU-hours."]}}